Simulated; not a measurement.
{"what": "The passage of one Ir atom through monolayer 1H-WSe₂ with O in place of one Se of the upper face.", "series": ["Metals through monolayer 1H-WSe₂ with O in place of one Se of the upper face (the metal changes)", "Ir through openings in monolayer 1H-WSe₂ (the opening changes)", "Ir through sheets with O in place of one chalcogen of the upper face (the sheet changes)"], "method": "Plane-wave PAW DFT in our DFT code, with a smooth cutoff about 570 eV, Gaussian smearing of 0.01 eV, a dipole correction and a search for lower electronic states at each minimum and top. Structures, and every value that names no other method, are from r²SCAN+rVV10 on Γ alone, at its own lattice constant. The values of HSE06+rVV10, rev-vdW-DF2, RPBE are single points at those structures, and not their own minima or saddles. HSE06's rVV10 has our DFT code's own fitted damping. RPBE has no dispersion. Each value under energies includes the change that r²SCAN+rVV10 gave on a Γ-centred 3×3 k-mesh. The periodic cell is neutral, with one guest, and the sheet free-standing, with no substrate, metal film or field. Energies are static, with no zero-point or thermal terms, and with collinear spin and no spin–orbit coupling.", "search": "The learned potential PET-MAD-S 1.6 proposed the structures: it dropped the atom on up to ten spots of each face (or of one, where they're alike) and put it at 16 random places in the sheet, all within 2.5 Å of the defect's middle, and relaxed 14 ways through, of which 3 had their minima relaxed in DFT. The minima and tops given here were then relaxed in r²SCAN+rVV10, with every atom free and the cell fixed, the tops by a climbing elastic band. The atom was also dropped into the widest channel in r²SCAN+rVV10 itself. The path is the lowest over all those hops, which may be joined through copies by symmetry. Hops that looked far lower than the highest weren't climbed. No path was tried on which the atom stays behind in place of one of the sheet's, so a lower route may exist.", "lab_check": "The barriers are unchecked, as we found no measured one for a metal's passage through a known opening. Against related measurements, mostly on supported sheets or bulk crystals, r²SCAN+rVV10 missed two of our marks. Taking a top under the free atom's energy plus 0.3 eV as passable, it gave 4 of 5 reported outcomes (3 of them inferred with DFT's help), but not the only one that was blocked, Au at bilayer silica. For K on graphene it gave a binding 46% (0.46 eV) stronger, and a height just over 7% lower, than those on graphite, against marks of 25% and 7%. It met our marks on 6 bond lengths in graphene's holes (1.2% off on average; 4 are EXAFS fits of N-doped carbon powders) and on adatoms' sites and magnetism (5 of 6 right, but not Co's site).", "known_errors": "The search can miss a lower path or minimum. A second one, with other random starts and twice the effort, moved 5 of 58 random cases' barriers by over 0.1 eV: one down by 0.4 eV (53%), and four up by 8 to 14%. Another learned potential led DFT to a barrier over 0.1 eV lower in 2 of 27 (by 4 to 5%), and to such a deeper minimum in 1 of 28 (by 7% of its binding). Cells about twice as large moved 10 barriers by 0.05 eV on average (1.5% of their mean, but 45% of the smallest), and their binding energies by up to 7%, though the cases that depend most on the k-mesh weren't among them. In 4 cases VASP, on the same structures, differed by up to 0.02 eV in the barrier (at most 8%) and up to 0.13 eV in the binding energy (29% of that one).", "definitions": "A minimum counts if the guest has pulled none of the sheet's atoms from its place and lies within 3.3 Å of the defect's axis, or else only where no other was found. A landing is the lowest such one that an atom dropped from that side relaxed into, which can lie within the sheet, or at which the proposed paths stopped at over 2.2 Å from the middle on that side, if the way from there has the same top. A barrier is the path's top over that landing, so it leaves out the energy to get away again afterwards. The binding energy is the free atom's and the empty sheet's, less that of the deepest minimum that counts, which needn't lie on the path. A height is over the sheet's middle plane, as that lies about the atom. The solid metal is fcc Ir.", "doubts": ["Some of these results are doubtful; see the notes after them."], "empty_sheet": {"cell": "W27Se53O1", "unstrained_lattice_constant_A": 3.299, "faces_are_alike": false, "widest_straight_channel_radius_to_the_nuclei_A": 1.84, "cell_moment_muB": {"r²SCAN+rVV10": 0.0, "HSE06+rVV10": 0.0, "rev-vdW-DF2": 0.0, "RPBE": 0.0}, "highest_filled_and_lowest_empty_level_from_the_upper_vacuum_eV": {"r²SCAN+rVV10": [-5.39, -3.72], "HSE06+rVV10": [-5.61, -3.57]}, "about": "This is the lowest form that was found from starts near the plain cut. One whose atoms have hopped to other sites could be lower.", "largest_move_as_the_opening_relaxed_A": 0.24}, "free_atom_moment_muB": {"r²SCAN+rVV10": 3.0, "HSE06+rVV10": 3.0, "rev-vdW-DF2": 3.0, "RPBE": 3.0}, "outcome": "A trap lies on the path, out of which the atom has to climb about 2.0 eV in r²SCAN+rVV10, more than the barrier from above. On the way from below the atom meets a trap, out of which it has to climb about 1.7 eV in r²SCAN+rVV10, more than the barrier from that side.", "energies": {"barrier_from_above_eV": {"r²SCAN+rVV10": 1.33, "HSE06+rVV10": 1.09, "rev-vdW-DF2": 1.42, "RPBE": 1.6}, "barrier_from_below_eV": {"r²SCAN+rVV10": 1.59, "HSE06+rVV10": 1.47, "rev-vdW-DF2": 1.68, "RPBE": 2.01}, "binding_energy_eV": {"r²SCAN+rVV10": 3.03, "HSE06+rVV10": 2.95, "rev-vdW-DF2": 3.23, "RPBE": 1.91}, "top_over_the_free_atom_eV": {"r²SCAN+rVV10": -0.99, "HSE06+rVV10": -1.04, "rev-vdW-DF2": -1.19, "RPBE": 0.11}, "top_over_the_deepest_minimum_eV": {"r²SCAN+rVV10": 2.04, "HSE06+rVV10": 1.91, "rev-vdW-DF2": 2.04, "RPBE": 2.03}, "deepest_minimum_over_the_solid_metal_eV": {"r²SCAN+rVV10": 4.55}, "top_over_the_solid_metal_eV": {"r²SCAN+rVV10": 6.59}, "deepest_minimum_over_an_adatom_on_the_perfect_sheet_eV": {"r²SCAN+rVV10": -0.48, "HSE06+rVV10": -0.44, "rev-vdW-DF2": -0.4, "RPBE": -0.07}, "top_over_an_adatom_on_the_perfect_sheet_eV": {"r²SCAN+rVV10": 1.56, "HSE06+rVV10": 1.46, "rev-vdW-DF2": 1.63, "RPBE": 1.96}}, "agreement": {"barrier_from_above": "The 4 functionals span 0.51 eV (38% of r²SCAN+rVV10's value), and agree on the sign.", "binding_energy": "The 4 functionals span 1.32 eV (44% of r²SCAN+rVV10's value), and agree on the sign.", "top_over_the_free_atom": "The 4 functionals span 1.30 eV (131% of r²SCAN+rVV10's value), and differ in sign."}, "landing_from_above": {"height_A": 2.27, "nearest_neighbours_A": {"Se": [2.32, 2.32], "W": [2.37]}, "guest_hirshfeld_moment_muB": 0.52, "guest_bader_charge_e": -0.14, "sheet_bonds_opened": ["Se–W from 2.55 to 3.21 Å", "Se–W from 2.54 to 3.22 Å"], "largest_move_of_a_sheet_atom_A": 0.58, "cell_moment_muB": {"r²SCAN+rVV10": 1.0, "HSE06+rVV10": 1.0, "rev-vdW-DF2": 1.0, "RPBE": 1.0}, "highest_filled_and_lowest_empty_level_from_the_upper_vacuum_eV": {"r²SCAN+rVV10": [-5.03, -4.33], "HSE06+rVV10": [-5.34, -4.09]}}, "landing_from_below": {"height_A": -2.71, "nearest_neighbours_A": {"Se": [2.34, 2.34, 2.34], "W": [2.69]}, "guest_hirshfeld_moment_muB": 0.6, "guest_bader_charge_e": -0.12, "largest_move_of_a_sheet_atom_A": 0.29, "cell_moment_muB": {"r²SCAN+rVV10": 1.0, "HSE06+rVV10": 1.0, "rev-vdW-DF2": 1.0, "RPBE": 1.0}, "highest_filled_and_lowest_empty_level_from_the_upper_vacuum_eV": {"r²SCAN+rVV10": [-5.02, -4.62], "HSE06+rVV10": [-5.33, -4.3]}}, "deepest_minimum": {"height_A": 1.28, "nearest_neighbours_A": {"O": [1.96], "W": [2.26, 2.64, 2.85], "Se": [2.4, 2.66]}, "guest_hirshfeld_moment_muB": 0.32, "guest_bader_charge_e": -0.12, "sheet_bonds_opened": ["O–W from 2.06 to 3.25 Å", "Se–W from 2.54 to 3.17 Å"], "largest_move_of_a_sheet_atom_A": 0.77, "cell_moment_muB": {"r²SCAN+rVV10": 1.0, "HSE06+rVV10": 1.0, "rev-vdW-DF2": 1.0, "RPBE": 1.0}, "highest_filled_and_lowest_empty_level_from_the_upper_vacuum_eV": {"r²SCAN+rVV10": [-4.76, -4.25], "HSE06+rVV10": [-5.03, -4.09]}}, "top_of_the_path": {"height_A": -0.69, "nearest_neighbours_A": {"Se": [2.37, 2.41, 2.68], "W": [2.43, 2.61, 2.64]}, "guest_hirshfeld_moment_muB": 0.02, "guest_bader_charge_e": -0.3, "sheet_bonds_opened": ["O–W from 2.06 to 3.98 Å", "Se–W from 2.54 to 4.12 Å"], "sheet_bonds_made": ["Se–W from 4.29 to 2.82 Å", "Se–W from 4.23 to 2.68 Å"], "largest_move_of_a_sheet_atom_A": 1.54, "cell_moment_muB": {"r²SCAN+rVV10": 1.0, "HSE06+rVV10": 1.0, "rev-vdW-DF2": 1.0, "RPBE": 1.0}, "highest_filled_and_lowest_empty_level_from_the_upper_vacuum_eV": {"r²SCAN+rVV10": [-4.91, -4.53], "HSE06+rVV10": [-5.18, -4.44]}, "energy_of_bending_the_sheet_alone_eV": 5.78}, "path": {"about": "From above to below, in r²SCAN+rVV10, without the finer mesh. Energies count from the landing from above, and the images' include the smearing's entropy.", "steps": [{"minimum_eV": 0.0, "height_A": 2.27, "nearest_neighbours_A": {"Se": [2.32, 2.32], "W": [2.37]}}, {"hop": "climbed", "top_eV": 0.13, "images_height_A": [2.27, 2.19, 1.8, 1.35, 1.28], "images_eV": [0.0, 0.07, 0.13, -0.26, -0.73], "images_cell_moment_muB": [1.0, 1.0, 1.0, 1.0, 1.0]}, {"minimum_eV": -0.73, "height_A": 1.28, "nearest_neighbours_A": {"O": [1.96], "W": [2.26, 2.64, 2.85], "Se": [2.4, 2.66]}}, {"hop": "climbed", "top_eV": 1.08, "images_height_A": [1.28, 1.22, 1.02, 0.52, 0.1, -0.08], "images_eV": [-0.73, 0.18, 0.68, 1.08, 0.6, 0.28], "images_cell_moment_muB": [1.0, 1.0, 1.0, 1.0, 1.0, 1.0]}, {"minimum_eV": 0.28, "height_A": -0.08, "nearest_neighbours_A": {"O": [2.04], "Se": [2.4, 2.48, 2.58], "W": [2.41, 2.62, 2.73, 3.2]}}, {"hop": "climbed", "top_eV": 1.23, "images_height_A": [-0.08, -0.69, -1.16, -1.19, -1.35, -1.41], "images_eV": [0.28, 1.23, 0.9, 1.2, 0.37, -0.48], "images_cell_moment_muB": [1.0, 1.0, 1.0, 1.0, 1.0, 1.0], "its_dips_relaxed": [{"minimum_eV": 0.9, "height_A": -1.17, "nearest_neighbours_A": {"Se": [2.35, 2.36, 2.73], "W": [2.39, 2.75, 2.81]}}]}, {"minimum_eV": -0.48, "height_A": -1.41, "nearest_neighbours_A": {"W": [2.27, 2.76, 2.77], "Se": [2.33, 2.38, 2.62]}}, {"hop": "climbed", "top_eV": 0.13, "images_height_A": [-1.41, -1.98, -1.96, -2.21, -2.71], "images_eV": [-0.48, 0.09, 0.09, 0.13, -0.24], "images_cell_moment_muB": [1.0, 1.0, 1.0, 1.0, 1.0]}, {"minimum_eV": -0.24, "height_A": -2.71, "nearest_neighbours_A": {"Se": [2.34, 2.34, 2.34], "W": [2.69]}}], "crosses_this_far_from_the_axis_A": 1.5, "higher_paths_tops_eV": [1.25, 1.28]}, "structures": {"about": "Cartesian positions in Å, from r²SCAN+rVV10, of the guest and of 24 of the sheet's atoms about its way.", "cell": [[14.846, 8.572, 0.0], [-14.846, 8.572, 0.0], [0.0, 0.0, 17.0]], "empty": ["W 3.28 -1.89 -0.03", "W 1.55 0.89 -0.09", "Se 3.20 0.01 1.63", "Se 3.30 0.01 -1.69", "W -1.55 0.89 -0.09", "O 0.00 0.00 0.94", "Se 0.00 0.00 -1.90", "W -3.29 3.79 0.00", "Se -1.61 2.77 1.63", "Se -1.66 2.85 -1.69", "W 0.00 3.79 -0.03", "Se 1.61 2.77 1.63", "Se 1.66 2.85 -1.69", "W -1.63 -4.74 0.01", "W -3.28 -1.89 -0.03", "Se -1.59 -2.78 1.63", "Se -1.64 -2.86 -1.69", "W 0.00 -1.79 -0.09", "Se 1.59 -2.78 1.63", "Se 1.64 -2.86 -1.69", "Se -4.91 -2.84 1.67", "W -4.93 0.96 0.00", "Se -3.20 0.01 1.63", "Se -3.30 0.01 -1.69"], "landing_from_above": ["Ir -1.58 0.91 2.26", "W 3.31 -1.91 -0.11", "W 1.65 0.86 -0.17", "Se 3.26 -0.03 1.56", "Se 3.36 0.01 -1.78", "W -1.35 0.78 -0.09", "O 0.23 -0.13 0.88", "Se 0.11 -0.06 -1.98", "W -3.35 3.84 0.13", "Se -1.68 3.21 1.99", "Se -1.68 2.82 -1.53", "W -0.01 3.80 0.07", "Se 1.63 2.71 1.63", "Se 1.62 2.88 -1.68", "W -1.63 -4.73 -0.01", "W -3.30 -1.89 0.07", "Se -1.53 -2.77 1.63", "Se -1.68 -2.84 -1.68", "W 0.08 -1.86 -0.16", "Se 1.65 -2.81 1.56", "Se 1.67 -2.92 -1.78", "Se -4.96 -2.90 1.70", "W -5.00 0.98 0.13", "Se -3.62 -0.15 1.99", "Se -3.28 0.05 -1.53"], "landing_from_below": ["Ir -1.71 0.98 -2.90", "W 3.28 -1.89 -0.02", "W 1.55 0.93 -0.12", "Se 3.18 0.01 1.62", "Se 3.33 0.02 -1.68", "W -1.56 0.89 -0.20", "O -0.04 0.03 0.84", "Se 0.20 -0.10 -2.08", "W -3.30 3.79 -0.02", "Se -1.60 2.73 1.54", "Se -1.63 3.06 -1.82", "W 0.04 3.80 -0.05", "Se 1.60 2.76 1.62", "Se 1.69 2.86 -1.72", "W -1.64 -4.75 0.01", "W -3.28 -1.93 -0.05", "Se -1.59 -2.76 1.62", "Se -1.64 -2.89 -1.72", "W -0.03 -1.80 -0.12", "Se 1.58 -2.76 1.62", "Se 1.64 -2.89 -1.68", "Se -4.91 -2.83 1.68", "W -4.94 0.96 -0.02", "Se -3.17 0.02 1.55", "Se -3.47 -0.11 -1.81"], "deepest_minimum": ["Ir -1.36 -0.30 1.36", "W 3.33 -1.95 -0.03", "W 1.68 0.85 0.00", "Se 3.36 -0.04 1.65", "Se 3.31 -0.01 -1.69", "W -1.79 1.27 -0.21", "O 0.60 -0.33 1.30", "Se -0.03 0.00 -1.64", "W -3.32 3.89 -0.10", "Se -1.71 2.97 1.60", "Se -1.67 3.08 -1.92", "W -0.04 3.82 -0.07", "Se 1.57 2.78 1.63", "Se 1.65 2.79 -1.67", "W -1.63 -4.77 0.08", "W -3.41 -1.93 0.22", "Se -1.58 -2.91 1.82", "Se -1.62 -2.78 -1.45", "W 0.26 -1.96 0.11", "Se 1.82 -2.94 1.76", "Se 1.68 -2.90 -1.71", "Se -5.06 -2.93 1.80", "W -5.00 0.98 0.01", "Se -3.67 -0.06 1.97", "Se -3.39 -0.05 -1.61"], "top_of_the_path": ["Ir -1.67 -0.34 -0.87", "W 3.38 -1.95 0.01", "W 1.77 0.78 -0.01", "Se 3.38 -0.06 1.71", "Se 3.45 -0.05 -1.67", "W -2.87 1.68 -0.23", "O 0.46 -0.14 0.98", "Se 0.39 -0.11 -2.02", "W -3.18 4.23 -0.04", "Se -1.63 2.90 1.57", "Se -1.60 3.14 -1.80", "W 0.04 3.93 -0.01", "Se 1.59 2.73 1.64", "Se 1.67 2.80 -1.61", "W -1.60 -4.74 -0.01", "W -3.52 -2.09 -0.18", "Se -1.59 -2.72 1.50", "Se -1.58 -2.87 -1.75", "W 0.31 -1.86 -0.10", "Se 1.72 -2.84 1.73", "Se 1.81 -2.96 -1.72", "Se -5.01 -2.92 1.66", "W -5.27 0.74 -0.09", "Se -3.32 -0.17 1.41", "Se -3.81 -0.20 -1.98"]}, "notes_on_the_results": {"doubts": ["The program couldn't confirm that the top is a first-order saddle."]}, "run_times": ["relaxation with r²SCAN+rVV10 in our DFT code (3 atoms): 8 s on 8 vCPUs (AMD EPYC).", "starting structures, relaxed by the learned potential PET-MAD-S 1.6 (81 atoms): 41 s on 4 vCPUs (AMD EPYC).", "r²SCAN+rVV10 relaxations in our DFT code, with searches for lower electronic states, 20 runs (81 to 82 atoms): 166 to 1,422 s each on 16 vCPUs (AMD EPYC, Intel Xeon).", "a search for resting places and paths, by the learned potential PET-MAD-S 1.6 (82 atoms): 2,307 s on 8 vCPUs (AMD EPYC).", "r²SCAN+rVV10 climbing elastic band in our DFT code, with a search for lower electronic states at its top, 13 runs (82 atoms): 1,950 to 4,299 s each on 16 vCPUs (AMD EPYC, Intel Xeon).", "single points in our DFT code, with searches for lower electronic states, by r²SCAN+rVV10, rev-vdW-DF2, RPBE, 6 runs (1 to 82 atoms): 139 to 1,921 s each on 16 vCPUs (AMD EPYC).", "HSE06+rVV10 single point in our DFT code, started from r²SCAN+rVV10's, with searches for lower electronic states, 6 runs (1 to 82 atoms): 32 to 87 s each on one H200.", "single points in our DFT code, with searches for lower electronic states, by r²SCAN+rVV10 (81 atoms): 382 s on 16 vCPUs (AMD EPYC).", "r²SCAN+rVV10 relaxation of the solid metal in our DFT code (1 atoms): 9 s on 8 vCPUs (AMD EPYC)."]}